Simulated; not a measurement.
{"formula": "BeSeO3·H2O", "space_group": "P2_12_12_1", "property": "point defect", "of": {"defect": "S on O's site", "site": ["O", "4a", 0.21, 0.8302, 0.8841]}, "method": {"name": "HSE06 supercell at one k-point, with the atoms held where r²SCAN left them after a search in PBEsol, and corrected for its size", "program": "VASP 6.6.1, with our DFT code for the band gap and the permittivities, and pydefect 0.10.1 for the correction", "known_error": "This sort of defect wasn't checked systematically, but donors' levels deeper than 0.1 eV were 0.3 eV from measured ones on average, and anion vacancies' 0.5 eV; it binds localised holes less deeply than our study in r²SCAN, by up to 2 eV in the widest gaps."}, "notes": ["VASP then ran HSE06 on six of the defect's structures and on the perfect cell, with the atoms held. Those are the states that were stable in r²SCAN or might become so, and the hybrid hasn't tested any other charge. The valence-band top is the perfect cell's highest level, moved by r²SCAN's step from its k-point to the true top, and the gap of 6.6 eV is HSE06's by our DFT code.", "An electron that might trap itself beside it wasn't sought. Only the nearest neighbours are listed, so longer bonds may be left out.", "The remaining notes are on the crystal's structure and ground state.", "The gap in r²SCAN is typically 20 to 30% too narrow, by our tests."], "caution": "Some of these results are doubtful; see the notes after them.", "structure": {"cell": {"a": 5.593, "b": 7.524, "c": 7.819}, "sites": [["Be", "4a", 0.114, 0.2383, 0.2323], ["H", "4a", 0.1325, 0.5918, 0.5588], ["H", "4a", 0.2269, 0.5381, 0.1845], ["Se", "4a", 0.2077, 0.0842, 0.5764], ["O", "4a", 0.091, 0.0874, 0.0836], ["O", "4a", 0.1614, 0.767, 0.2117], ["O", "4a", 0.21, 0.8302, 0.8841], ["O", "4a", 0.2336, 0.4152, 0.142]], "relaxed_in": "r²SCAN", "starting_structure": "a calculated one from the Materials Project"}, "values": {"host_band_gap_eV": 6.58, "stable_charges": [2, 0, -1, -2], "further_charges_may_be_stable": true, "transition_levels": [{"charges": "+2/0", "above_valence_band_eV": 1.0, "below_conduction_band_eV": 5.58}, {"charges": "0/-1", "above_valence_band_eV": 5.38, "below_conduction_band_eV": 1.2}, {"charges": "-1/-2", "above_valence_band_eV": 5.76, "below_conduction_band_eV": 0.82}]}, "ground_state": {"method": "r²SCAN", "program": "our DFT code", "energy_above_hull_meV_per_atom": 0, "magnetic_order": "none"}, "notes_on_the_results": {"notes": ["Charges from +2 to −2 were calculated, in a supercell of 128 atoms whose images lie 11.2 Å apart. There, at one mean-value k-point, away from Γ, VASP relaxed 21 defect structures with PBEsol, and then, with r²SCAN, the best at each charge that the defect held. A relaxation stops, often at its first step in the second functional, once it is predicted to gain under 4 meV more in the first or 8 meV in the second, and that gain is counted. One that runs out of steps may have up to 50 meV left. The size correction (after Kumagai and Oba) uses a static permittivity of 4.4 to 6.1 by axis. Of three sites it is on the one that is lowest at a charge of 0, by 0.24 and 0.96 eV in PBEsol. Its other charges were started only there, and on another site its levels may differ. Of the four sites that O has, only three were calculated.", "As the Fermi level rises through the gap, the defect's charge goes from +2 to 0, then −1, then −2. (+2/0) lies 1.00 eV above the valence-band top and 5.58 eV below the conduction-band bottom. It takes more than one electron at once, but there the charge +1 lies 0.04 eV higher, so near that a negative U isn't shown. (0/−1) lies 5.38 eV above the valence-band top and 1.20 eV below the conduction-band bottom. (−1/−2) lies 5.76 eV above the valence-band top and 0.82 eV below the conduction-band bottom.", "Counting from the valence-band top, the study from r²SCAN's energies, in the same gap, has (+2/+1) unsettled at 0.62 eV; (+1/0) at 1.45 eV; (0/−1) at 5.20 eV; (−1/−2) at 5.71 eV. That study's energy at a charge of +1 isn't plain r²SCAN's, whose self-interaction tends to spread a carrier. The trapped hole's energy is taken from its orbital, as calculated in the same structure without that carrier.", "At a charge of 0, it has 1 Be at 2.11 Å and 1 Se at 2.13 Å, where O had 1 Be at 1.63 Å and 1 Se at 1.70 Å, and lies 0.3 Å off the site. At a charge of −1, with one unpaired electron and 87% of the atoms' spin on one Se and one S, it has 1 Be at 2.02 Å, 1 H at 2.50 Å and 1 Se at 2.56 Å, where O had 1 Be at 1.63 Å and 1 Se at 1.70 Å, and lies 0.6 Å off the site. At a charge of −2, it has 1 Be at 2.04 Å, 1 H at 2.30 Å and 2 Se at 2.42 to 2.46 Å, where O had 1 Be at 1.63 Å and 1 Se at 1.70 Å, and lies 1.3 Å off the site, and one Se atom has moved 0.8 Å off its site. At a charge of +2, it has 1 O at 1.66 Å, where O had 1 Be at 1.63 Å and 1 Se at 1.70 Å (of which 1 Be is now 2.29 Å away and 1 Se is now 2.31 Å away), and lies 0.9 Å off the site, and one Be atom has moved 0.8 Å away from the defect's site.", "With self-interaction taken out, the study in r²SCAN traps a hole 1.45 eV from the valence-band top, at a charge of +1. Methods can differ by half an eV or more on such a carrier, even on one structure.", "In the study in r²SCAN, the last electron at a charge of −1 and −2 is bound hardly more deeply, if at all, than one that traps itself in the perfect crystal, which gains 1.43 eV with its self-interaction avoided. So it may belong or pass to the host, and those charges may not be stable. HSE06 often makes so wide a gap too narrow, by a few tenths of an eV or, in the widest, by over 2 eV, so levels may lie further from one edge or both than is given, and one just inside the true gap may be missed."]}, "run_times": {"this_property": ["Our DFT code, r²SCAN single point (32 atoms, 36 k-points): 30 s on 4 vCPUs (Intel Xeon).", "Our DFT code, HSE06 single point with band energies (32 atoms, 16 k-points, bands at 1 k-point): 62 s on 16 vCPUs (AMD EPYC).", "Our DFT code, r²SCAN single point with band energies (32 atoms, 54 k-points, bands at 4 k-points): 25 s on 4 vCPUs (AMD EPYC).", "Our DFT code, r²SCAN DFPT Γ-point phonons, permittivity and Born charges with their ground state (32 atoms, 36 k-points, further k-points of its own for the field's response): 80 s on 16 vCPUs (AMD EPYC).", "pydefect, finite-size charge corrections, 29 runs: 2 to 9 s each on 4 vCPUs (AMD EPYC), summing to 97 s.", "Its runs, timed or not, include those on the perfect crystal, and the semilocal search for the defect's structures."]}}